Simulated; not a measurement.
{"material": "amorphous SiO₂/largely crystalline HfO₂ with an oxide layer of 75% Al and 25% Lu", "family": "dipole layers between amorphous silica and largely crystalline hafnia", "design": {"dopant": "Al", "codopant": "Lu", "share": 25}, "added_cations_1e14_per_cm2": {"Al": 5.44, "Lu": 1.81}, "method": "Learned potentials made this structure. NEP89 quenched the two films, and PET-MAD relaxed them, and then, with every mass set to 25 u, melted the middle of the stack at 5000 K, held it at 3200 K for 4.5 ps, cooled it to 1400 K in 9 ps and then to 100 K, and relaxed it. r²SCAN at 500 eV (PAW, Γ point, dipole correction) then relaxed it for up to 12 steps, towards 0.12 eV/Å. Atoms tagged 0 stayed where the potentials put them, and those tagged 2 moved as one body. The undoped stacks' and crystalline oxides' values were calculated beforehand in the DFT code, with the same PAW files. A threshold shift is the vacuum step of a blank, which is the same stack with a layer of HfO₂, less this stack's.", "check_against_measurements": "This method missed its check: for six elements, differences between mean shifts were 0.32 V off, where 0.25 was allowed and predicting no change gives 0.44. That supports a large change's direction, and not its size. The other quantities are unchecked. Measured with Al alone, in other stacks: +40 mV for each 10¹⁴/cm² (Suarez-Segovia et al., IEEE Electron Device Letters), and +0.12 V for 0.56 nm of its oxide (Zheng et al., IEEE Transactions on Electron Devices, 2022). No measured shift was compared for Lu.", "limits": "There is no silicon channel, gate metal or fixed charge, and the layer was put at the interface by hand. The potentials have no explicit long-range electrostatics. PET-MAD's energies favour large dipoles more than r²SCAN's do, so it probably exaggerates differences between layers. The slab's free faces can set its gap. The melt's height is fixed by an assumed volume for each oxide, which the added thickness mostly repeats.", "note": "This is one small glass. Its step scatters from glass to glass by 0.6 to 1.2 V, depending on the layer, so only the mean of many is a prediction. A state's shares are as the DFT code divides it among the atoms, and another division would give other shares.", "zero_of_the_shifts": "The blank only adds HfO₂ to HfO₂, which should shift nothing, yet its vacuum step lies 0.26 ± 0.05 V from that of the stack with no layer, for an unknown cause. So the zero of these shifts is unsure by about that much, and those from the blank were mostly more negative than the measured ones. This layer's mean shift is negative from the blank and positive from the stack with no layer, so the calculation doesn't show which way it moves a threshold.", "threshold_shift_of_all_cells_V": {"mean": -0.041, "standard_error": 0.077, "cells": 127, "mean_from_the_stack_with_no_layer": 0.223}, "r2SCAN": {"vacuum_step_hafnia_less_silica_eV": -2.272, "slab_gap_eV": 3.934, "highest_filled_state_shares": {"O": 0.95, "Si": 0.02, "Hf": 0.0, "Al": 0.01, "Lu": 0.02}, "lowest_empty_state_shares": {"O": 0.45, "Si": 0.01, "Hf": 0.53, "Al": 0.0, "Lu": 0.02}, "threshold_shift_V": 0.653, "largest_force_left_eV_per_angstrom": 0.08, "dopants": {"Al": {"effective_coordination_number": 4.09, "oxygen_bond_angstrom": 1.806, "share_of_its_oxygens_on_Si": 0.55, "share_of_its_oxygens_on_Hf": 0.5}, "Lu": {"effective_coordination_number": 3.58, "oxygen_bond_angstrom": 2.094, "share_of_its_oxygens_on_Si": 0.57, "share_of_its_oxygens_on_Hf": 0.43}}, "Si_O_Si_bridges": 40, "oxygens_on_one_Si": 16, "O_O_bonds": 0}, "structure_from_the_learned_potentials": {"cell_angstrom": [10.5, 10.5, 29.0], "elements": "O O O O O O Si Si O Si Si O Si Si O O O Si O O O O O Si O Si O O O O O O Si O O Si Si Si O Si O O O O Si O O O Si O O Si Si Si O Si O O O Si O Si O O O Si O O O Si O O O Hf O Hf O O Hf O O O O O Hf Hf O O O O O O Hf O Hf O O O O Hf O O O O O O Hf Hf Hf Hf O O Hf O O O Hf Hf O O O Hf O O O Hf Hf Hf O Hf O O O Hf Hf O O Hf O O O O O Hf Al O O O O Al O O Al Al Al Al O O Lu O Lu O O O", "tags": "01001011010111000000111110000110010111011001010100001110001000111111111121122112221212221211211211112221111212112222212221212222212112111211211111111111111111111111", "positions_angstrom": [[6.141, 8.973, 7.56], [8.548, 7.279, 12.1], [9.391, 1.949, 9.32], [10.166, 5.298, 6.514], [0.88, 7.788, 10.151], [6.963, 2.756, 8.673], [8.321, 3.186, 9.459], [2.381, 9.887, 13.438], [1.742, 6.793, 5.742], [4.577, 8.533, 10.642], [8.683, 5.002, 7.12], [8.423, 0.516, 11.362], [8.376, 5.672, 11.844], [2.977, 6.32, 16.145], [5.403, 3.307, 6.715], [3.148, 7.397, 7.919], [1.824, 9.548, 8.243], [3.17, 6.574, 6.514], [3.683, 3.306, 8.693], [4.172, 9.455, 9.309], [5.368, 9.146, 11.97], [7.68, 1.981, 13.404], [4.274, 7.191, 16.526], [3.362, 3.766, 10.276], [5.508, 7.31, 10.204], [0.199, 6.823, 6.264], [8.494, 9.266, 6.836], [4.538, 7.1, 5.786], [6.724, 8.22, 5.265], [3.436, 2.366, 11.03], [1.468, 4.003, 13.247], [7.877, 6.436, 6.899], [0.592, 8.653, 8.83], [1.891, 4.426, 10.63], [10.077, 9.801, 9.314], [9.003, 0.422, 9.81], [1.659, 7.797, 11.564], [9.426, 0.129, 16.487], [7.638, 0.006, 9.074], [5.052, 9.066, 13.591], [6.377, 8.916, 16.599], [3.407, 5.007, 6.766], [8.854, 4.558, 8.694], [1.357, 6.43, 12.339], [5.357, 8.448, 6.203], [7.719, 5.003, 13.145], [4.016, 9.436, 6.545], [4.061, 2.719, 13.569], [8.147, 7.855, 6.054], [7.968, 3.675, 6.435], [6.979, 1.038, 6.727], [7.304, 10.127, 7.548], [4.214, 1.745, 12.295], [5.696, 5.711, 10.138], [5.758, 1.472, 11.787], [4.506, 4.257, 7.681], [0.11, 7.644, 7.666], [5.345, 5.358, 8.595], [5.595, 10.344, 14.422], [3.329, 9.028, 7.994], [9.567, 7.525, 5.286], [6.842, 2.643, 7.063], [7.84, 3.04, 11.004], [6.022, 7.821, 14.183], [3.222, 7.9, 11.216], [7.374, 1.746, 11.885], [4.536, 4.793, 10.86], [2.545, 2.479, 15.942], [7.229, 5.496, 10.638], [0.993, 4.88, 11.956], [1.292, 9.078, 12.511], [3.324, 0.392, 12.563], [10.335, 3.592, 23.733], [3.391, 9.425, 18.362], [6.8, 6.878, 18.307], [10.334, 10.283, 22.208], [5.084, 9.165, 21.921], [6.846, 5.248, 20.156], [5.182, 6.077, 19.428], [5.083, 6.443, 21.721], [5.084, 3.913, 21.911], [6.832, 3.594, 23.731], [3.495, 2.323, 18.98], [8.584, 9.168, 21.915], [5.104, 1.351, 19.669], [6.834, 5.032, 22.202], [10.336, 6.399, 23.673], [10.332, 1.15, 23.685], [6.866, 10.447, 20.094], [1.583, 9.163, 21.916], [10.359, 5.306, 20.122], [3.312, 5.376, 20.052], [1.583, 7.691, 23.305], [3.334, 0.019, 20.057], [3.131, 3.726, 17.469], [8.585, 3.918, 21.919], [0.023, 1.369, 16.481], [8.71, 10.364, 18.015], [1.598, 0.174, 18.031], [6.743, 8.904, 18.58], [5.092, 1.192, 21.724], [8.584, 6.445, 21.719], [3.331, 8.839, 23.735], [6.068, 1.835, 16.208], [8.602, 8.251, 19.387], [1.596, 0.122, 14.608], [6.854, 3.709, 17.317], [1.584, 2.444, 23.31], [8.574, 6.191, 19.451], [5.083, 7.692, 23.308], [8.622, 6.86, 14.981], [6.635, 2.545, 19.325], [10.336, 5.03, 22.202], [3.334, 6.396, 23.677], [1.588, 6.44, 21.719], [10.332, 8.84, 23.732], [3.334, 10.277, 22.207], [10.373, 8.99, 18.614], [6.833, 6.4, 23.676], [6.834, 8.841, 23.734], [8.585, 1.198, 21.724], [1.441, 1.524, 19.574], [1.586, 3.911, 21.915], [10.352, 6.913, 18.231], [3.335, 3.59, 23.732], [3.335, 5.029, 22.202], [8.583, 7.695, 23.304], [5.085, 2.446, 23.306], [3.336, 1.148, 23.676], [8.38, 1.376, 19.476], [1.58, 1.191, 21.727], [8.31, 2.218, 17.608], [1.84, 8.202, 19.076], [6.834, 10.283, 22.209], [10.025, 3.322, 17.362], [10.457, 10.417, 20.083], [8.52, 4.698, 18.035], [8.584, 2.445, 23.31], [5.301, 0.02, 18.158], [10.088, 2.376, 19.516], [6.838, 1.15, 23.684], [4.821, 8.121, 19.174], [3.544, 10.352, 16.508], [1.537, 6.23, 19.488], [5.942, 7.232, 15.964], [9.874, 4.951, 11.584], [3.502, 8.77, 13.918], [10.208, 9.166, 16.549], [1.824, 7.152, 15.479], [2.74, 3.514, 14.361], [6.511, 5.527, 15.956], [3.324, 4.832, 15.512], [7.477, 1.85, 15.063], [1.928, 0.774, 16.183], [5.34, 0.123, 16.192], [7.833, 5.176, 14.822], [0.061, 4.654, 16.088], [1.369, 3.312, 18.328], [8.07, 8.398, 13.681], [2.425, 5.719, 17.643], [10.427, 6.707, 16.075], [5.018, 4.487, 18.036], [8.015, 3.531, 15.563], [8.362, 0.265, 15.309]]}, "structure_after_r2SCAN": {"cell_angstrom": [10.5, 10.5, 29.0], "elements": "O O O O O O Si Si O Si Si O Si Si O O O Si O O O O O Si O Si O O O O O O Si O O Si Si Si O Si O O O O Si O O O Si O O Si Si Si O Si O O O Si O Si O O O Si O O O Si O O O Hf O Hf O O Hf O O O O O Hf Hf O O O O O O Hf O Hf O O O O Hf O O O O O O Hf Hf Hf Hf O O Hf O O O Hf Hf O O O Hf O O O Hf Hf Hf O Hf O O O Hf Hf O O Hf O O O O O Hf Al O O O O Al O O Al Al Al Al O O Lu O Lu O O O", "tags": "01001011010111000000111110000110010111011001010100001110001000111111111121122112221212221211211211112221111212112222212221212222212112111211211111111111111111111111", "positions_angstrom": [[6.141, 8.973, 7.56], [8.667, 7.294, 11.906], [9.391, 1.949, 9.32], [10.166, 5.298, 6.514], [0.924, 7.794, 10.144], [6.963, 2.756, 8.673], [8.328, 3.185, 9.436], [2.498, 9.887, 13.382], [1.742, 6.793, 5.742], [4.62, 8.527, 10.605], [8.683, 5.002, 7.12], [8.439, 0.509, 11.359], [8.45, 5.682, 11.724], [3.174, 6.414, 15.989], [5.403, 3.307, 6.715], [3.148, 7.397, 7.919], [1.824, 9.548, 8.243], [3.17, 6.574, 6.514], [3.683, 3.306, 8.693], [4.172, 9.455, 9.309], [5.451, 9.177, 11.885], [7.716, 2.066, 13.342], [4.485, 7.26, 16.389], [3.393, 3.785, 10.261], [5.554, 7.308, 10.174], [0.199, 6.823, 6.264], [8.494, 9.266, 6.836], [4.538, 7.1, 5.786], [6.724, 8.22, 5.265], [3.433, 2.39, 11.023], [1.552, 4.016, 13.177], [7.877, 6.436, 6.899], [0.592, 8.653, 8.83], [1.945, 4.492, 10.578], [10.077, 9.801, 9.314], [9.009, 0.421, 9.798], [1.726, 7.796, 11.538], [9.623, 0.232, 16.346], [7.638, 0.006, 9.074], [5.177, 9.114, 13.503], [6.572, 9.014, 16.456], [3.407, 5.007, 6.766], [8.854, 4.558, 8.694], [1.375, 6.45, 12.336], [5.357, 8.448, 6.203], [7.788, 5.08, 13.049], [4.016, 9.436, 6.545], [4.165, 2.731, 13.514], [8.147, 7.855, 6.054], [7.968, 3.675, 6.435], [6.979, 1.038, 6.727], [7.304, 10.127, 7.548], [4.274, 1.759, 12.237], [5.725, 5.709, 10.121], [5.8, 1.48, 11.704], [4.506, 4.257, 7.681], [0.11, 7.644, 7.666], [5.345, 5.358, 8.595], [5.712, 10.408, 14.304], [3.329, 9.028, 7.994], [9.567, 7.525, 5.286], [6.842, 2.643, 7.063], [7.87, 3.063, 10.981], [6.18, 7.882, 14.063], [3.294, 7.858, 11.215], [7.402, 1.768, 11.844], [4.584, 4.783, 10.863], [2.688, 2.569, 15.842], [7.268, 5.496, 10.571], [1.05, 4.901, 11.904], [1.382, 9.088, 12.48], [3.412, 0.391, 12.492], [10.529, 3.709, 23.567], [3.584, 9.51, 18.21], [6.996, 6.985, 18.142], [10.527, 10.399, 22.042], [5.278, 9.281, 21.754], [7.025, 5.366, 19.992], [5.365, 6.186, 19.253], [5.277, 6.559, 21.555], [5.278, 4.029, 21.745], [7.025, 3.71, 23.564], [3.684, 2.42, 18.822], [8.777, 9.284, 21.749], [5.302, 1.453, 19.501], [7.027, 5.148, 22.035], [10.53, 6.515, 23.507], [10.525, 1.266, 23.518], [7.057, 10.551, 19.936], [1.776, 9.279, 21.75], [10.547, 5.418, 19.963], [3.504, 5.475, 19.898], [1.776, 7.807, 23.138], [3.536, 0.121, 19.901], [3.317, 3.838, 17.327], [8.778, 4.034, 21.753], [0.218, 1.468, 16.355], [8.91, 10.455, 17.868], [1.791, 0.284, 17.888], [6.937, 9.009, 18.422], [5.285, 1.308, 21.558], [8.777, 6.561, 21.552], [3.524, 8.955, 23.569], [6.247, 1.938, 16.108], [8.795, 8.352, 19.238], [1.719, 0.135, 14.548], [7.044, 3.809, 17.199], [1.777, 2.56, 23.143], [8.762, 6.295, 19.288], [5.277, 7.808, 23.141], [8.792, 6.966, 14.796], [6.832, 2.646, 19.181], [10.529, 5.146, 22.035], [3.528, 6.512, 23.511], [1.782, 6.556, 21.553], [10.526, 8.956, 23.566], [3.527, 10.393, 22.04], [10.564, 9.086, 18.466], [7.026, 6.516, 23.51], [7.028, 8.957, 23.567], [8.778, 1.314, 21.558], [1.648, 1.64, 19.412], [1.779, 4.027, 21.749], [10.538, 7.018, 18.07], [3.528, 3.706, 23.566], [3.528, 5.145, 22.036], [8.776, 7.811, 23.137], [5.279, 2.562, 23.14], [3.53, 1.264, 23.51], [8.588, 1.47, 19.311], [1.773, 1.307, 21.56], [8.505, 2.298, 17.451], [2.034, 8.295, 18.914], [7.028, 10.399, 22.042], [10.223, 3.433, 17.2], [10.642, 10.515, 19.93], [8.714, 4.776, 17.915], [8.778, 2.561, 23.144], [5.498, 0.118, 18.002], [10.289, 2.462, 19.349], [7.032, 1.267, 23.518], [5.017, 8.232, 19.02], [3.726, 10.448, 16.378], [1.728, 6.321, 19.314], [6.156, 7.323, 15.838], [9.938, 4.942, 11.514], [3.638, 8.793, 13.855], [10.399, 9.266, 16.408], [2.026, 7.273, 15.349], [2.857, 3.578, 14.261], [6.726, 5.623, 15.853], [3.476, 4.92, 15.357], [7.672, 1.96, 14.998], [2.108, 0.86, 16.068], [5.519, 0.227, 16.053], [8.013, 5.272, 14.702], [0.258, 4.805, 15.976], [1.56, 3.474, 18.214], [8.202, 8.474, 13.432], [2.64, 5.832, 17.493], [10.608, 6.862, 15.9], [5.206, 4.584, 17.893], [8.247, 3.636, 15.457], [8.543, 0.38, 15.193]]}, "run_times": ["melt and quench of 2 cells with the learned potential PET-MAD, 64 runs (164 atoms): 2,126 to 6,002 s each on 4 vCPUs (AMD EPYC, Intel Xeon).", "r²SCAN relaxation, 128 runs (164 atoms): 113 to 1,000 s each on 16 vCPUs (AMD EPYC, Intel Xeon).", "HSE06 single point, 4 runs (164 atoms): 379 to 558 s each on 16 vCPUs (AMD EPYC)."]}